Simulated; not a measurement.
{"formula": "Ba2GaAsO", "space_group": "P2_1/m", "property": "orbital make-up of the electronic states", "method": {"name": "r²SCAN+rVV10, with Löwdin's projections of the states", "program": "our DFT code", "known_error": "In our tests on 61 crystals, our DFT code and VASP agreed within 0.05 eV on a centre and 1 point on a share nine times in ten, but another choice of orbitals often changes a share by 10 to 60% of itself, and typically moves a centre by 0.1 eV, or by 0.3 for an early metal's d and 0.7 for a metal's p."}, "notes": ["Our DFT code projects the states on free atoms' orbitals, made orthogonal by Löwdin's method, and our own script averages over energy, so counts and shares are approximate.", "A shell's centre is the mean energy of the middle 80% of its filled states, over all its element's atoms, and its marks are the means around their 10% and 90% points. Its count includes its share of the bonds, so a formally empty shell has one too.", "What a shell has below the lowest energy that is counted, as in the 2s bands of N, O and F, is left out, so its count can be short.", "Energies are from the valence-band top, and states are counted down to −12 eV, or −17 for Ba 5p, Ga 4s and As 4s. A shell may have gaps between its marks, so its centre is a mean and needn't be a level. Weight in a distant band can pull a mark far out, and the centre too.", "The shares of the highest filled and the lowest empty state are means over any states that are degenerate with them. Those within 0.3 eV can differ, since a flatter band nearby can outweigh that state.", "The rest of the states lies in shells that aren't named, such as most elements' outer s, or in no orbital, as between the atoms. Most metals' empty p shells aren't projected on, so their neighbours' counts and shares take in part of that weight.", "The empty d shell of Ba is projected on for the shares, and not for the counts.", "The d shell of Ba is wide enough to take in part of the neighbours' states, so its weight in the filled states can be too high.", "These states are calculated without spin–orbit coupling, which would split Ba 5p."], "caution": "The crystal's structure or ground state is in some doubt; see the notes after the results.", "structure": {"cell": {"a": 6.519, "b": 4.44, "c": 9.445, "beta": 100.71}, "sites": [["Ba", "2e", 0.1923, 0.25, 0.401], ["Ba", "2e", 0.6995, 0.25, 0.9379], ["Ga", "2e", 0.6692, 0.25, 0.3177], ["As", "2e", 0.1481, 0.25, 0.7795], ["O", "2e", 0.4045, 0.25, 0.1934]], "relaxed_in": "r²SCAN+rVV10", "starting_structure": "a calculated one from the Alexandria database"}, "values": {"filled_shells": {"Ba 5p": {"electrons_per_atom": 5.9, "centre_eV": -13.54, "lower_mark_eV": -14.0, "upper_mark_eV": -12.7}, "Ga 4s": {"electrons_per_atom": 1.4, "centre_eV": -5.16, "lower_mark_eV": -8.2, "upper_mark_eV": -0.9}, "Ga 4p": {"electrons_per_atom": 1.7, "centre_eV": -2.56, "lower_mark_eV": -7.2, "upper_mark_eV": -0.7}, "As 4s": {"electrons_per_atom": 1.7, "centre_eV": -10.16, "lower_mark_eV": -11.0, "upper_mark_eV": -7.9}, "As 4p": {"electrons_per_atom": 4.3, "centre_eV": -1.92, "lower_mark_eV": -4.1, "upper_mark_eV": -0.8}, "O 2p": {"electrons_per_atom": 5.1, "centre_eV": -4.0, "lower_mark_eV": -5.9, "upper_mark_eV": -2.7}}, "shares_within_0.3_eV_of_the_valence_band_top_percent": {"As 4p": 43, "Ba 5d": 18, "Ga 4p": 14, "Ga 4s": 11, "O 2p": 5, "As 4s": 1, "the rest": 8}, "shares_within_0.3_eV_of_the_conduction_band_bottom_percent": {"Ba 5d": 38, "Ga 4p": 26, "As 4p": 11, "As 4s": 7, "Ga 4s": 5, "O 2p": 3, "the rest": 11}, "shares_of_the_highest_filled_state_percent": {"As 4p": 46, "Ga 4s": 15, "Ga 4p": 12, "Ba 5d": 11, "O 2p": 7, "As 4s": 1, "the rest": 8}, "shares_of_the_lowest_empty_state_percent": {"Ba 5d": 40, "Ga 4p": 29, "As 4s": 8, "As 4p": 4, "Ga 4s": 3, "O 2p": 3, "the rest": 13}}, "ground_state": {"method": "r²SCAN+rVV10", "program": "our DFT code", "energy_above_hull_meV_per_atom": 67, "magnetic_order": "none"}, "notes_on_the_results": {"notes": ["The highest energy at which Ba 5p holds most of the states is −12.93 eV, and the next band begins 2.40 eV above that.", "The remaining notes are on the crystal's structure and ground state.", "In r²SCAN+rVV10, a gap as narrow as this crystal's is often half the real one, or less."]}, "run_times": {"this_property": ["Our DFT code, r²SCAN+rVV10 single point with density of states, 2 runs (10 atoms, 140 k-points, 702-point k-mesh for the density of states): 38 to 43 s each on 16 vCPUs (AMD EPYC).", "Of these, the runs added for the analysis of the shells (methods run: r²SCAN+rVV10) used 10 vCPU-minutes.", "Of these, the runs added for the analysis of the band edges (methods run: r²SCAN+rVV10) used 11 vCPU-minutes.", "A calculation may also rest on runs that weren't added for it."]}}